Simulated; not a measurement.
{"formula": "Ba2ZrS4", "space_group": "I4/mmm", "property": "the gap and the moments in a hybrid functional", "method": {"name": "a hybrid functional, starting from the crystal as relaxed in r²SCAN+rVV10", "program": "dft", "settings": {"hybrid": "PBE0"}, "run_in": "PBE0", "as_run": ["The DFT code calculated the crystal as relaxed in r²SCAN+rVV10, with no atom moved, in PBE0, which has 25% exact exchange at every range, with the rest of exchange and correlation from PBE."], "in_general": "Bands and any moments are made self-consistent in the hybrid from the ground state's magnetic order, with atoms held and without spin–orbit coupling. The less a crystal screens, the more exact exchange it needs. In our tests against 125 nonmagnetic solids' measured gaps, HSE06 was mostly nearer where PBE0 gave under 5 eV, which averaged 0.5 too wide. PBE0 was nearer above. Beyond 6.5 eV both fell short. The DFT code gives the levels and the moments, and our own scripts find the band edges among them."}, "notes": ["The DFT code calculated the crystal as relaxed in r²SCAN+rVV10, with no atom moved, in PBE0, which has 25% exact exchange at every range, with the rest of exchange and correlation from PBE."], "structure": {"cell": {"a": 4.959, "c": 15.761}, "sites": [["Ba", "4e", 0, 0, 0.3582], ["Zr", "2a", 0, 0, 0], ["S", "4c", 0, 0.5, 0], ["S", "4e", 0, 0, 0.1636]], "relaxed_in": "r²SCAN+rVV10", "starting_structure": "a calculated one from the Materials Project"}, "values": {"band_gap_by_PBE0_in_eV": 2.03}, "notes_on_the_results": {"notes": ["Band gap (PBE0): 2.03 eV, indirect, from the zone-boundary point k = (0.5, 0.5, 0) to Γ. The least direct gap is 2.18 eV, at Γ. r²SCAN+rVV10's own gap is 0.89 eV, and its least direct gap is 1.04 eV. Here k is in the reciprocal axes of the conventional cell."]}, "run_times": {"this_calculation": ["PBE0 single point (7 atoms, 72 k-points): 20 s on 16 vCPUs (Intel Xeon).", "PBE0 single point with band energies (7 atoms, 72 k-points, bands at 2 k-points): 12 s on 16 vCPUs (AMD EPYC).", "Together these used 8.5 vCPU-minutes."]}}